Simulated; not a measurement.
{"formula": "Fr4KLiGa2F12", "space_group": "R-3m", "property": "refractive index and optical absorption", "method": {"name": "r²SCAN with spin–orbit coupling, by independent particles, with the shift that would give HSE06's gap without the coupling, and without excitons, local fields or phonons", "program": "dft", "known_error": "In our tests it missed 15 measured gaps of compounds of Tl, Pb or Bi by 0.4 eV on average, mostly too low, and eight refractive indices were 4% too high."}, "notes": ["Each transition is smeared by 0.1 eV, which limits how well an onset is placed.", "The onsets rest on HSE06's gap, which is too narrow in such halides, and leave out excitons, which lower a real edge and so take back part of that error. In our tests on five, that gap lay from 1.5 eV under the measured edge of absorption to 0.3 above it.", "The remaining notes are on the crystal's structure and ground state.", "Nearly all the compounds of Fr from which the hull is built are copies of like elements' compounds, so a missing competing phase is likelier than usual.", "The gap of a halide in r²SCAN is typically 25 to 35% too narrow, by our tests.", "With spin–orbit coupling a gap in r²SCAN is usually too narrow, so it needn't be nearer the real one than the gap without."], "structure": {"cell": {"a": 6.424, "c": 30.689}, "sites": [["Fr", "6c", 0, 0, 0.133], ["Fr", "6c", 0, 0, 0.2863], ["K", "3a", 0, 0, 0], ["Li", "3b", 0, 0, 0.5], ["Ga", "6c", 0, 0, 0.4156], ["F", "18h", 0.1342, 0.8658, 0.4553], ["F", "18h", 0.1411, 0.8589, 0.6183]], "relaxed_in": "r²SCAN", "starting_structure": "a guess, made by putting other elements into another crystal's structure, with its cell estimated from like compounds, by learned potentials and a fit to DFT's volumes"}, "values": {"refractive_index_at_long_wavelengths": 1.53, "electronic_permittivity": 2.34, "refractive_index_at_589_nm": 1.54, "birefringence_at_long_wavelengths": 0.001, "birefringence_at_589_nm": 0.0, "abbe_number": 85, "onset_of_direct_absorption_at_1_per_μm_eV": 8.04, "onset_above_band_gap_eV": 0.13, "onset_of_direct_absorption_at_10_per_μm_eV": 8.87, "direct_absorption_at_589_nm_per_μm": 0, "efficiency_of_an_ideal_solar_cell_0.5_μm_thick_by_direct_absorption_percent": 0.0}, "ground_state": {"method": "r²SCAN", "program": "dft", "energy_above_hull_meV_per_atom": 0, "magnetic_order": "none"}, "notes_on_the_results": {"notes": ["Every transition is moved up by 1.26 eV, which without the coupling would make the least direct gap 8.18 eV, as in HSE06. The coupling narrows r²SCAN's least direct gap by 0.20 eV, to 6.72 eV, which the shift makes 7.98 eV. It narrows r²SCAN's band gap by 0.20 eV, and the same change turns the 8.12 eV in HSE06 into 7.92 eV.", "Some polarisation reaches 1 per μm at 8.01 eV, and at 8.18 eV all of them do, a spread of 0.17 eV. By axis, it is first reached at 8.01 eV across c and 8.18 eV along c.", "Up to 15 eV, the mean ε₂, smoothed by 0.1 eV, has peaks of 2.9 at 12.4 eV and 2.8 at 13.8 eV.", "Without the coupling, by the same functional and shift, absorption would reach 1 per μm at 8.31 eV, which is 0.19 eV above its band gap of 8.12 eV; the spread between polarisations would be 0.19 eV; the index at 589 nm would be 1.53; the Abbe number would be 89.6; a film's efficiency would be 0.0%.", "HSE06's own gap with the coupling is 7.72 eV, where this spectrum takes 7.92."]}, "run_times": {"this_property": ["r²SCAN single point (20 atoms, 36 k-points): 34 s on 4 vCPUs (Intel Xeon).", "HSE06 single point with band energies (20 atoms, 16 k-points, bands at 3 k-points): 24 s on 32 vCPUs (Intel Xeon).", "r²SCAN+SOC single point with band energies (20 atoms, 36 k-points, with a search for the band edges over many further k-points): 3.9 min on 16 vCPUs (Intel Xeon).", "r²SCAN+SOC single point with independent-particle optics (20 atoms, 64 k-points, 1,728-point k-mesh for the optics, 166 empty bands): 60 min on 32 vCPUs (Intel Xeon).", "r²SCAN single point with independent-particle optics (20 atoms, 64 k-points, 1,728-point k-mesh for the optics, 83 empty bands): 4.5 min on 16 vCPUs (Intel Xeon).", "r²SCAN single point with independent-particle optics (20 atoms, 49 k-points, 83 empty bands, k·p interpolation between the k-points): 10 min on 4 vCPUs (Intel Xeon).", "Together these used 35 vCPU-hours."]}}